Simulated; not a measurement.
{"formula": "MgZn3O4", "space_group": "Cm", "property": "Seebeck coefficient against doping and temperature", "of": {"carriers": "holes"}, "method": {"name": "Boltzmann equation at a constant relaxation time, on r²SCAN's bands with spin–orbit coupling", "program": "The DFT code and BoltzTraP2 26.3.1"}, "notes": ["BoltzTraP2 interpolated the bands from 215 k-points that symmetry leaves distinct, and misses further points near the edges by about 1 meV.", "Each mass is that of one parabolic band with as many holes and the same conductivity or Seebeck coefficient.", "The values without an axis are for grains of all orientations side by side. In so low a symmetry the axes are the conductivity's principal ones, which are found anew at each doping and temperature.", "While one sign of carrier conducts, the coefficient depends on how the relaxation time changes with energy, and not on its length. The second set of values has scattering in proportion to the density of states, which in doped crystals missed measurements by more, nearly always falling short, and sometimes had the wrong sign.", "Doping only moves the Fermi level in the static crystal's bands, which is crude at 10²¹ per cm³. Phonon drag and polarons are left out, and whether the crystal can be so doped or so heated isn't calculated.", "The remaining notes are on the crystal's structure and ground state.", "The gap of an oxide of Zn, Cd, In or tetravalent Sn in r²SCAN is often half the real one."], "caution": "Some of these results are doubtful; see the notes after them.", "values": {"net_doping_per_cm3": [1e+18, 1e+19, 1e+20, 1e+21], "seebeck_coefficient_microvolt_per_K": {"300 K": [641, 444, 259, 116], "600 K": [764, 566, 370, 190], "900 K": [821, 623, 425, 234]}, "seebeck_coefficient_with_scattering_by_density_of_states_microvolt_per_K": {"300 K": [532, 337, 163, 61], "600 K": [671, 473, 282, 126], "900 K": [745, 548, 353, 176]}, "seebeck_coefficient_by_axis_microvolt_per_K": {"best conducting": {"300 K": [622, 426, 244, 112], "600 K": [757, 559, 364, 189], "900 K": [821, 623, 426, 237]}, "second": {"300 K": [660, 462, 272, 117], "600 K": [768, 569, 373, 188], "900 K": [816, 618, 420, 226]}, "third": {"300 K": [665, 468, 278, 124], "600 K": [777, 579, 382, 197], "900 K": [831, 632, 435, 242]}}, "conductivity_over_relaxation_time_1e18_per_ohm_m_s": {"300 K": [0.013, 0.12, 1.2, 11], "600 K": [0.011, 0.11, 1.1, 11], "900 K": [0.011, 0.11, 1.1, 10]}, "conductivity_over_relaxation_time_by_axis_1e18_per_ohm_m_s": {"best conducting": {"300 K": [0.019, 0.19, 1.8, 15], "600 K": [0.016, 0.16, 1.5, 15], "900 K": [0.014, 0.14, 1.4, 14]}, "second": {"300 K": [0.012, 0.12, 1.2, 12], "600 K": [0.012, 0.12, 1.2, 12], "900 K": [0.011, 0.11, 1.1, 11]}, "third": {"300 K": [0.0058, 0.058, 0.58, 6.2], "600 K": [0.006, 0.06, 0.6, 6.1], "900 K": [0.0059, 0.059, 0.59, 5.9]}}, "fermi_level_below_the_valence_band_top_eV": {"300 K": [-0.12, -0.06, 0.01, 0.1], "600 K": [-0.31, -0.19, -0.07, 0.07], "900 K": [-0.53, -0.35, -0.17, 0.03]}, "conductivity_mass_in_electron_masses": {"300 K": [2.2, 2.3, 2.3, 2.5], "600 K": [2.5, 2.5, 2.5, 2.6], "900 K": [2.7, 2.7, 2.7, 2.7]}, "seebeck_mass_in_electron_masses": {"300 K": [3.1, 3.2, 3.4, 4.3], "600 K": [4.1, 4.1, 4.1, 4.4], "900 K": [4.2, 4.2, 4.2, 4.3]}, "highest_power_factor_over_relaxation_time_1e10_W_per_m_K2_s": {"300 K": 15, "600 K": 39, "900 K": 56}, "doping_at_that_power_factor_per_cm3": {"300 K": 1e+21, "600 K": 1e+21, "900 K": 1e+21}, "seebeck_coefficient_at_that_power_factor_microvolt_per_K": {"300 K": 116, "600 K": 190, "900 K": 234}, "gap_of_these_bands_eV": 1.81}, "structure": {"cell": {"a": 11.784, "b": 3.25, "c": 5.609, "beta": 118.43}, "sites": [["Mg", "2a", 0, 0, 0], ["Zn", "2a", 0.2474, 0, 0.9094], ["Zn", "2a", 0.4985, 0, 0.495], ["Zn", "2a", 0.7481, 0, 0.4147], ["O", "2a", 0.0565, 0, 0.7219], ["O", "2a", 0.3064, 0, 0.3042], ["O", "2a", 0.5571, 0, 0.2204], ["O", "2a", 0.8096, 0, 0.8084]], "relaxed_in": "r²SCAN", "starting_structure": "a calculated one from the Materials Project"}, "ground_state": {"method": "r²SCAN", "program": "dft", "energy_above_hull_meV_per_atom": 25, "magnetic_order": "none"}, "notes_on_the_results": {"notes": ["The bands have a gap of 1.81 eV, against a gap of 1.82 eV without spin–orbit coupling.", "Within 0.3 eV of their top, the valence bands have maxima at Γ (one valley), at Γ (one valley, 0.04 eV lower) and at Γ (one valley, 0.10 eV lower).", "The highest power factor is sought among the dopings of 10¹⁷ to 10²¹ per cm³ that give the coefficient the carriers' own sign, and leave the Fermi level within 0.5 eV of the gap. At 300, 600 and 900 K it is still rising at one of those limits."], "on_the_method": {"known_error": "In our only tests with gaps over 1 eV in r²SCAN, on three oxides and TiCoSb, whose gaps reach 2.2 eV, it fell short of all 14 measured coefficients, typically by a third."}}, "run_times": {"this_property": ["r²SCAN+SOC single point with band energies, 3 runs (8 atoms, 96 k-points): from 11 s (bands at 85 k-points) to 14 s (bands at 112 k-points) on 16 vCPUs (AMD EPYC), summing to 36 s.", "BoltzTraP2, band interpolation and Boltzmann transport (8 atoms, 14 bands, 215 irreducible k-points): 10 s on 4 vCPUs (Intel Xeon).", "BoltzTraP2, band interpolation and search for valleys (8 atoms, 14 bands, 215 irreducible k-points): 5 s on 4 vCPUs (Intel Xeon).", "Together these used 11 vCPU-minutes."]}}